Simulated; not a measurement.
{"formula": "Na3Bi2InS6", "space_group": "C2/m", "property": "effective masses", "method": {"name": "r²SCAN without spin–orbit coupling or phonons, as the bare bands' conductivity masses, averaged over each edge's carriers at 300 K", "program": "The DFT code and BoltzTraP2 26.3.1", "known_error": "Without spin–orbit coupling, masses in compounds of Tl, Pb, Bi, Po or At can be far off, and in our tests on two lead chalcogenides were about four times the measured ones or more."}, "notes": ["A carrier's mass is the harmonic mean over directions.", "The distance to the next band is the least at one k-point, among the states within 0.1 eV of the edge.", "Spin–orbit coupling on its heavy atoms can change the masses markedly.", "Coordinates of k are in the reciprocal axes of the conventional cell.", "The remaining notes are on the crystal's structure and ground state.", "Without spin–orbit coupling, the gap in r²SCAN of a compound of Pb, Bi or Po can be far wider than the real one, as it is in PbTe and Bi₂Te₃.", "With spin–orbit coupling a gap in r²SCAN is usually too narrow, so it needn't be nearer the real one than the gap without."], "values": {"electron_mass_mₑ": 0.54, "electron_masses_by_direction_mₑ": {"at 5° from a": 0.4, "along b": 0.43, "at 5° from the normal to the ab plane": 1.4}, "electron_density_of_states_mass_mₑ": 0.95, "effective_density_of_conduction_states_at_300_K_per_cm3": 2.3e+19, "conduction_bottom_at": "near k = (0.35, 1, −0.38)", "distance_to_the_next_conduction_band_eV": 0.72, "hole_mass_mₑ": 0.87, "hole_masses_by_direction_mₑ": {"at 2° from a": 0.48, "along b": 1.1, "at 2° from the normal to the ab plane": 2.2}, "hole_density_of_states_mass_mₑ": 1.6, "effective_density_of_valence_states_at_300_K_per_cm3": 5.1e+19, "valence_top_at": "zone-boundary point k = (0, 1, 0)", "distance_to_the_next_valence_band_eV": 0.24}, "structure": {"cell": {"a": 6.888, "b": 11.943, "c": 7.091, "beta": 108.96}, "sites": [["Na", "2a", 0, 0, 0], ["Na", "4g", 0, 0.3304, 0], ["Bi", "4h", 0, 0.1664, 0.5], ["In", "2d", 0, 0.5, 0.5], ["S", "4i", 0.2616, 0, 0.7301], ["S", "8j", 0.2359, 0.3419, 0.7325]], "relaxed_in": "r²SCAN", "starting_structure": "a calculated one from the Alexandria database"}, "ground_state": {"method": "r²SCAN", "program": "dft", "energy_above_hull_meV_per_atom": 10, "magnetic_order": "none"}, "run_times": {"this_property": ["r²SCAN single point with band energies, 6 runs (12 atoms, 36 k-points): from 9 s (bands at 64 k-points) to 12 s (bands at 320 k-points) on 16 vCPUs (AMD EPYC), summing to 63 s.", "r²SCAN single point with band energies (12 atoms, 36 k-points, bands at 1 k-point): 7 s on 4 vCPUs (AMD EPYC).", "BoltzTraP2, band interpolation and Boltzmann transport (12 atoms, 4 bands, 699 irreducible k-points): 28 s on 4 vCPUs (AMD EPYC).", "Together these used 19 vCPU-minutes."]}}